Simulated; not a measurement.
{"property": "migration barrier of a dopant or an impurity", "host": "SiGe", "host_structure": "ordered zinc-blende", "guest": "Ag", "defect": "interstitial Ag", "charge": 1, "unpaired_electrons": 0, "choice_of_charge": "A rough first look in r²SCAN tried the charges +2, +1 and 0, and set aside +2 and 0, for which it had no lowest form that held its carriers. This one was taken as the only one left. It needn't be the stable one at a given Fermi level.", "definition": "The highest point of the lowest path that was found on which the guest can travel without end in at least one direction, counted from the defect's lowest form (a form is a relaxed local minimum), at a fixed charge and spin. As for diffusion in equilibrium, the path needn't pass through that form, though a guest that starts there has to get out of it first. The guest may take a host atom's site while that atom stays beside it (within 3.3 Å for the lowest form, unless the path has a lower one, and about 4.7 Å on the way, or 0.3 Å more in the larger cell). It leaves out the energy to form the defect, and any trapping at others.", "method": "Plane-wave PAW DFT in our DFT code, on the host's r²SCAN lattice, with the supercell fixed and all atoms free. Forms were relaxed from many starts and joined by climbing-image elastic bands, in r²SCAN at 420 eV, in 64 sites with 2×2×2 k-points. The search then went on from its low forms and hops in 216 sites with one mean-value k-point. In all it took 44 relaxations and 10 bands in r²SCAN. r²SCAN's barrier is from single points on the deciding structures, at 520 eV with 2×2×2 k-points. HSE06's adds to each of those the change from r²SCAN to HSE06 in the 64-site cell, where both relaxed the forms and the bands. HSE06 had no search of its own. The barrier has no spin polarisation. Single points at 420 eV, with the searches' k-points, then tested the lowest form and the highest saddle against r²SCAN's triplet and, if that lay under 2.5 eV above, against a start with opposite spins. Warnings about magnetism can come from those. A charged cell has a uniform background, and no correction, which would nearly cancel in a barrier. There is no zero-point, thermal, spin–orbit or added dispersion term.", "known_errors": "Against measured barriers of interstitials, r²SCAN missed 13 in covalent semiconductors, mostly silicon, by 0.11 eV on average (at worst 0.75 too low); 5 of H, Li and He in TiO₂, SnO₂ and In₂O₃ by 0.42 eV on average (at worst 1.15 too low); and 10 loosely measured ones, most in nitrides, by 0.43 eV on average (at worst 1.15 too low). HSE06 did about as well. None was of a halogen or in HfO₂, ZrO₂ or Al₂O₃, and a measured barrier can include trapping or be along a harder direction. The search can miss a lower form or path. A second one, with other random starts and twice the effort, moved 3 of 97 barriers by over 0.1 eV. VASP, on the same structures, came within 0.02 eV of 18 r²SCAN barriers of closed-shell defects in hosts with a gap, on average, and 0.11 at worst.", "migration_barrier_eV": {"r2SCAN": 0.4, "HSE06": 0.46}, "r2SCAN_barrier_is_for_travel": "in all three dimensions", "directions": {"about": "These are r²SCAN's as relaxed, and those by extent count from form A. Directions and planes are in the conventional cell, and stand for their equivalents, which together may span more dimensions than one path does. All but the lowest had a lighter search, and so are upper bounds.", "r2SCAN_barriers_by_extent_of_travel_eV": {"in all three dimensions": 0.39}}, "path": {"about": "Structures and energies here are r²SCAN's as relaxed, before the final single points, and energies count from form A. A letter stands for all of a form's copies by symmetry, and a hop may be taken either way. Up to five of the lowest forms are listed, with those on the path. Other atoms than those named may lie well off their sites.", "forms": {"A": {"r2SCAN_energy_eV": 0.0, "is": "Ag between the sites. Nearest to the guest are 4 Si at 2.52 to 2.53 Å and 6 Ge at 2.83 to 2.85 Å."}, "B": {"r2SCAN_energy_eV": 0.21, "is": "Ag between the sites. Nearest to the guest are 4 Ge at 2.55 to 2.56 Å and 6 Si at 2.81 to 2.84 Å."}}, "hops": [{"hop": 1, "between": ["A", "B"], "largest_moves": "Ag by 2.4 Å", "r2SCAN_energies_along_it_eV": [0.0, 0.12, 0.31, 0.39, 0.29, 0.21], "is_the_highest": true}], "a_sequence_of_hops_that_repeats": [1, 1], "at_the_highest_saddle": "Nearest to the guest are 3 Si at 2.48 to 2.49 Å and 3 Ge at 2.50 Å."}, "r2SCAN_as_relaxed_by_sites_in_the_supercell_eV": {"64": 0.39, "216": 0.39, "64, for the larger cell's form and saddle": 0.4}, "structures": {"about": "The cells are the host's r²SCAN ones. The atoms are those within 4.5 Å of the guest, in Å from it, as r²SCAN relaxed them. The saddle needn't lie beside the lowest form.", "space_group": "F-43m (216)", "conventional_cell_ang": [[5.545, 0.0, 0.0], [0.0, 5.545, 0.0], [0.0, 0.0, 5.545]], "supercell_ang": [[0.0, 0.0, 16.635], [16.635, 0.0, 0.0], [0.0, 16.635, 0.0]], "lowest_form": ["Ag 0.00 0.00 0.00", "Si 1.46 1.46 1.45", "Si -1.46 -1.46 1.45", "Si -1.45 1.46 -1.47", "Si 1.46 -1.46 -1.47", "Ge 0.00 0.00 2.83", "Ge -2.84 0.00 -0.01", "Ge 0.00 -2.84 -0.01", "Ge 0.00 2.84 -0.01", "Ge 2.85 0.00 -0.01", "Ge 0.00 0.00 -2.85"], "highest_saddle": ["Ag 0.00 0.00 0.00", "Si 2.30 0.67 0.66", "Si -0.66 0.67 -2.30", "Si -0.67 -2.30 0.67", "Ge 0.85 -0.86 2.18", "Ge -2.18 -0.86 -0.85", "Ge 0.86 2.18 -0.86", "Ge -1.96 1.96 1.96", "Si -0.60 3.42 0.60", "Si -0.60 0.60 3.42", "Si -3.42 0.60 0.60", "Si 2.14 -2.14 -2.14", "Ge 3.58 -0.77 -0.77", "Ge 0.77 -3.58 -0.77", "Ge 0.77 -0.77 -3.58"]}, "warnings_in_any_run_including_those_set_aside": {"cutoff_below_recommended": "The cutoff of 420 eV is below the recommended 500 eV.", "lost_moment": "An atom or the cell lost its initial magnetic moment.", "neb_end_point": "The last end point is roughly 0.003 eV above its minimum, with a residual force of 0.0337 eV/Å, so the barrier from this end point is underestimated.", "no_starting_moments": "The calculation may have missed a lower-energy magnetic state."}, "run_times": ["a first look at one charge, with several r²SCAN relaxations side by side, in our DFT code (65 atoms): 724 s on 16 vCPUs (Intel Xeon).", "a stretch of the search, which is many r²SCAN relaxations and elastic bands, in our DFT code, 3 runs (65 to 217 atoms): 440 to 1,896 s each on 16 vCPUs (AMD EPYC).", "r²SCAN single point, in our DFT code, 2 runs (65 atoms): 44 to 45 s each on 16 vCPUs (AMD EPYC).", "r²SCAN single point, at the higher cutoff and on the finer mesh, in our DFT code, 2 runs (217 atoms): 312 to 316 s each on 16 vCPUs (AMD EPYC).", "relaxations in r²SCAN and then in HSE06, in our DFT code (65 atoms): 184 s on 16 vCPUs (AMD EPYC).", "elastic bands in r²SCAN and then in HSE06, with their ends' relaxations, in our DFT code (65 atoms): 629 s on 16 vCPUs (AMD EPYC).", "HSE06 single point, in our DFT code (65 atoms): 136 s on 16 vCPUs (AMD EPYC).", "r²SCAN single points that test a closed shell against spin-polarised states, in our DFT code (217 atoms): 700 s on 16 vCPUs (AMD EPYC).", "r²SCAN and HSE06 single points that test a closed shell against spin-polarised states, in our DFT code, 2 runs (65 atoms): 660 to 958 s each on 16 vCPUs (AMD EPYC)."]}